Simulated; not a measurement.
{"formula": "La2Ni3PtSb4", "space_group": "P-4m2", "property": "relaxed structure and formation energy", "method": {"name": "r²SCAN", "program": "dft", "known_error": "On compounds other than oxides and halides in our tests, it missed measured formation enthalpies by 0.06 eV per atom and volumes by 1.6% on average. Its competing phases and elements may have used any of our builds. Put on one zero, their energies agreed within 0.13 meV per atom in nine of ten, but about one magnetic run in fifty ended in another state."}, "notes": ["A learned potential took the relaxation's first steps, and DFT finished it. No distortion of lower symmetry was looked for, except any that an order of spins or orbitals brings, so the crystal may be unstable against one.", "The values with spin–orbit coupling rest on a further run, with no atom moved. All the others leave it out.", "The hull is built from a list of measured and predicted phases of these elements, in the same method. Most of those were relaxed by a learned potential and then loosely by DFT, which in a few left the potential's cell as it was.", "In our tests the cohesive energies of 22 transition metals missed by 0.4 eV per atom on average, and a compound carries its elements' errors in proportion.", "The states at the Fermi level are averaged over about 0.1 eV.", "A label such as Ni1 counts that element's sites, in the structure's order.", "The formation energy is relative to double hcp La, ferromagnetic fcc Ni, fcc Pt and rhombohedral Sb.", "Our list of phases has no other structure of this formula, so none was compared."], "structure": {"cell": {"a": 4.569, "c": 10.018}, "sites": [["La", "2g", 0, 0.5, 0.2436], ["Ni", "1a", 0, 0, 0], ["Ni", "2g", 0, 0.5, 0.6155], ["Pt", "1b", 0.5, 0.5, 0], ["Sb", "1c", 0.5, 0.5, 0.5], ["Sb", "1d", 0, 0, 0.5], ["Sb", "2g", 0, 0.5, 0.866]], "relaxed_in": "r²SCAN", "before_relaxation": {"source": "a calculated one from the Alexandria database", "space_group": "P-4m2", "cell": {"a": 4.583, "c": 10.102}, "sites": [["La", "2g", 0, 0.5, 0.2436], ["Ni", "1a", 0, 0, 0], ["Ni", "2g", 0, 0.5, 0.6167], ["Pt", "1b", 0.5, 0.5, 0], ["Sb", "1c", 0.5, 0.5, 0.5], ["Sb", "1d", 0, 0, 0.5], ["Sb", "2g", 0, 0.5, 0.8654]]}}, "values": {"formation_energy_eV_per_atom": -0.799, "energy_above_hull_meV_per_atom": 25, "cohesive_energy_eV_per_atom": 4.57, "band_gap_eV": 0.0, "states_at_fermi_level_per_eV_per_atom": 0.39, "unenhanced_sommerfeld_coefficient_mJ_per_K2_per_mol_of_atoms": 0.91, "density_g_per_cm3": 9.02, "volume_Å3_per_atom": 20.91, "magnetic_order": "none", "formation_energy_with_spin_orbit_eV_per_atom": -0.789, "band_gap_with_spin_orbit_eV": 0.0, "states_at_fermi_level_with_spin_orbit_per_eV_per_atom": 0.39, "dimensions_of_bonding": 3, "is_polar": false, "nearest_neighbours_Å": {"Ni–Sb": 2.51, "Pt–Sb": 2.65, "La–Ni": 3.34}, "neighbours": {"La": "7 Ni (2 at 3.34, 4 at 3.53 and 1 at 3.73 Å), 2 Pt at 3.34 Å and 8 Sb (4 at 3.41 and 4 at 3.44 Å) [1 more Sb at 3.78 Å]", "Ni1": "4 Sb at 2.65 Å, 4 Pt at 3.23 Å and 4 La at 3.34 Å", "Ni2": "5 Sb (1 at 2.51 and 4 at 2.56 Å) and 5 La (4 at 3.53 and 1 at 3.73 Å)", "Pt": "4 Sb at 2.65 Å, 4 Ni at 3.23 Å and 4 La at 3.34 Å", "Sb1 and Sb2": "4 Ni at 2.56 Å, 4 Sb at 3.23 Å and 4 La at 3.44 Å", "Sb3": "3 Ni (1 at 2.51 and 2 at 2.65 Å), 2 Pt at 2.65 Å and 4 La at 3.41 Å [1 more La at 3.78 Å]"}, "shortest_distances_of_other_pairs_Å": {"Ni–Ni": 3.97}, "lowest_mixture_of_other_formulas": [{"formula": "LaNi2Sb2", "space_group": "P4/nmm", "share_of_atoms": 0.5, "formation_energy_eV_per_atom": -0.742, "structure_is_by_analogy": true}, {"formula": "LaPtSb", "space_group": "P6_3mc", "share_of_atoms": 0.3, "formation_energy_eV_per_atom": -1.339, "structure_is_by_analogy": true}, {"formula": "NiSb", "space_group": "P6_3/mmc", "share_of_atoms": 0.2, "formation_energy_eV_per_atom": -0.255, "structure_is_from": "the Materials Project"}], "energy_above_that_mixture_meV_per_atom": 25}, "notes_on_the_results": {"notes": ["No lower state came from starting with parallel or opposed spins."]}, "run_times": {"relaxation_and_ground_state": ["The learned potential PET-OMat, first guess at the structure, which DFT may not use (10 atoms): 8 s on 4 vCPUs (Intel Xeon).", "r²SCAN single point, 9 runs (10 atoms): from 18 s (192 k-points, light settings) to 35 s (432 k-points) on 4 vCPUs (AMD EPYC), summing to 3.6 min.", "r²SCAN single point, 3 runs (20 atoms, spin-polarised, light settings): from 25 s (100 k-points) to 43 s (128 k-points) on 16 vCPUs (AMD EPYC), summing to 94 s.", "r²SCAN relaxation (10 atoms, 192 k-points, 5 steps): 15 s on 16 vCPUs (AMD EPYC).", "r²SCAN single point with band energies (10 atoms, 216 k-points, bands at 121 k-points): 24 s on 16 vCPUs (AMD EPYC).", "r²SCAN single point with density of states (10 atoms, 147 k-points, 1,176-point k-mesh for the density of states): 14 s on 16 vCPUs (AMD EPYC).", "r²SCAN+SOC single point with density of states (10 atoms, 147 k-points, 1,176-point k-mesh for the density of states): 54 s on 16 vCPUs (AMD EPYC).", "Together these used 69 vCPU-minutes."]}}